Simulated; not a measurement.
{"title": "NH₂(g) + H* → NH₃(g), at a surface N adatom on H-covered GaN(0001)-2×2 with N adatoms", "sort": "abstraction by a radical", "process": "epitaxy on GaN from the vapour, or its doping, pretreatment or contamination", "equation": "NH₂(g) + H* → NH₃(g)", "surface": "H-covered GaN(0001)-2×2 with N adatoms: the face that ends in Ga, with one adatom over a hollow and one rest atom in each 2×2 unit. Each dangling bond bears H. The site is a surface N atom. In the equation, * marks a group on the surface.", "molecules": ["the amino radical"], "series": [{"series": "abstraction by a radical, as the reaction changes (crystal: GaN; face: (0001)-2×2 with N adatoms; cover of the other sites: H; at a surface N adatom)", "what_changes": "the reaction", "here": "NH₂(g) + H* → NH₃(g)"}, {"series": "abstraction by a radical, as the face changes (reaction: NH₂(g) + H* → NH₃(g); crystal: GaN; cover of the other sites: H)", "what_changes": "the face", "here": "(0001)-2×2 with N adatoms, at a surface N adatom"}, {"series": "abstraction by a radical, as the crystal changes (reaction: NH₂(g) + H* → NH₃(g); face: (0001)-2×2 with N adatoms; cover of the other sites: H; at a surface N adatom)", "what_changes": "the crystal", "here": "GaN"}], "method": {"slab": "The slab has 8 atomic layers, and was built at the bulk's r²SCAN+rVV10 lattice constants. Its lowest two layers are held, as is the underside's ending of H on three dangling bonds in four and BF₃ on the fourth. The top's reconstruction and cover were chosen, and weren't tested against others. For this record DFT relaxed all but the 45 held atoms of the slab's 126 (Ga₄₈B₃N₅₁H₁₅F₉), in a periodic cell of 11.01 by 11.01 Å at 120° (1.05 nm²) that is 27.5 Å high.", "dft": "Plane-wave PAW DFT in our DFT code, with a cutoff of 570 eV (around which the plane waves fade out), a 2×2 mesh of k-points shifted from Γ by 0.5 and 0.5 of a step, Gaussian smearing of 0.02 eV and a dipole correction. Each gas is one molecule in a box, at the same cutoff. Structures were converged on r²SCAN+rVV10's own forces, to 0.03 eV/Å unless a doubt says otherwise, by our optimiser, in which a learned potential only chooses the next point. Each energy is then a single point with a search for lower electronic states, magnetic ones included. The values in HSE06-D3(BJ), rev-vdW-DF2 and RPBE are such single points on r²SCAN+rVV10's structures, and not those methods' own minima or saddles. RPBE has no dispersion term, so can put a state that dispersion binds, as it does a large adsorbed molecule, far too high.", "search": "Paths were searched with the potential PET-MAD (PET-MAD-S 1.6, learned from r²SCAN without spin), with D3(BJ) added. From 1 choice of reacting atoms it relaxed 119 poses with the bonds half made, tried to climb from 15 of them to saddles, and drove the bonds from 10 other starts, and found 13 paths, repeats included. One of the lowest paths was then tried in DFT. Each saddle has a negative curvature in DFT, and was followed down on both sides. A lower path, or another reaction altogether, may exist. Any barrier between the gas and the path's start wasn't searched for in DFT.", "zero_point_terms": "They are harmonic, from the vibrations of 8 atoms at and around the reacting bonds, with all the others held. Each is for r²SCAN+rVV10's own states, and needn't suit a method whose value is between others.", "warnings": "The optimiser's points go through the program's interface for dynamics, which can warn of a trajectory's energy whenever the search jumps to an unrelated structure. A real change of electronic state at a given structure shows against its single point, and is then listed as a doubt."}, "known_errors": ["This sort of step missed our check against measurements. Against 3 measured activation energies for an H atom to take hydrogen from silicon or diamond, with zero-point terms added and the lowest of our mechanisms for each, r²SCAN+rVV10 was off by 0.15 eV on average (131% of their mean size), and too low in each. Most of that error is diamond's, as silicon has almost no barrier.", "In 94 random steps of this kind, a second search with two to four times the tries found a path more than 0.1 eV lower, or one with no barrier, in 6, where barriers averaged 1.0 eV. Six slower ones hadn't ended, and neither search can find a mechanism that wasn't among its routes.", "On our structures, mostly of non-metals, VASP's single points repeated 133 of r²SCAN+rVV10's barriers to 0.008 eV on average (1% of their mean size), and 159 reaction energies to 0.012 eV (1%). A finer k-mesh moved such values by under 0.01 eV on average (under 1%), and by 0.17 eV at most.", "Energies are electronic ones, extrapolated to no smearing, with no zero-point, thermal or entropy terms and no spin–orbit coupling. They hold for this slab and coverage, and the slab's size wasn't varied for this case."], "doubts": ["Some of these results are doubtful; see the notes after them."], "reacting_bonds": {"site_and_mechanism": "the radical bonds to the H atom", "bonds_to_form": ["N127–H125"], "bonds_to_break": ["N119–H125"]}, "outcome": "Two saddles were found on the path. After that the atoms had to be dragged into the product's bonding, and fell out of it when they were let go, so the path's end is no minimum. The path's end lies 0.70 eV above saddle 2, so the whole step needs more than its barrier. The path's largest rise is from intermediate 3 to the products apart.", "values": [{"quantity": "barrier, for a part of the step", "definition": "The energy of saddle 2 less that of the path's start. It's the path's largest rise from a minimum to a later saddle. In rev-vdW-DF2, another of the path's saddles or minima gives a larger value, which is the one given.", "eV": {"r²SCAN+rVV10": 0.42, "HSE06-D3(BJ)": 0.49, "rev-vdW-DF2": 0.31, "RPBE": 0.27}, "agreement": "The slab's 3 methods with dispersion span 0.18 eV, or 43% of r²SCAN+rVV10's value.", "zero_point_term_to_add_eV": {"r²SCAN+rVV10": -0.09}}, {"quantity": "saddle's energy from the gas, for a part of the step", "definition": "The energy of saddle 2 less that of the reactants apart. It's negative where the saddle lies below the gas's level. In rev-vdW-DF2, another of the path's saddles or minima gives a larger value, which is the one given.", "eV": {"r²SCAN+rVV10": -0.83, "HSE06-D3(BJ)": -0.68, "rev-vdW-DF2": -0.83, "RPBE": -0.33}, "agreement": "The slab's 3 methods with dispersion agree on the sign, and span 0.15 eV, or 18% of r²SCAN+rVV10's value. RPBE, without dispersion, has the same sign as r²SCAN+rVV10.", "zero_point_term_to_add_eV": {"r²SCAN+rVV10": 0.12}}, {"quantity": "largest rise", "definition": "Each method's own largest rise from one state to a later one, between the reactants and the products, among the states that it calculated. In r²SCAN+rVV10 it's from intermediate 3 to the products apart.", "eV": {"r²SCAN+rVV10": 1.78, "HSE06-D3(BJ)": 1.79, "rev-vdW-DF2": 1.61, "RPBE": 1.08}, "agreement": "The slab's 3 methods with dispersion span 0.18 eV, or 10% of r²SCAN+rVV10's value.", "zero_point_term_to_add_eV": {"r²SCAN+rVV10": -0.03}}, {"quantity": "adsorption energy, with the surface already a radical", "definition": "The energy of intermediate 3 less that of the reactants apart. In that state the surface already has unpaired spins, so the gas isn't merely adsorbed. Only places near the reacting sites were searched.", "eV": {"r²SCAN+rVV10": -1.75, "HSE06-D3(BJ)": -1.69, "rev-vdW-DF2": -1.71, "RPBE": -1.18}, "agreement": "The slab's 3 methods with dispersion agree on the sign, and span 0.06 eV, or 3% of r²SCAN+rVV10's value. RPBE, without dispersion, has the same sign as r²SCAN+rVV10.", "zero_point_term_to_add_eV": {"r²SCAN+rVV10": 0.13}}, {"quantity": "reaction energy", "definition": "The energy of the products apart less that of the reactants apart. It's negative where the step releases energy. The surface after was relaxed from this path's end, and may not be in its lowest form.", "eV": {"r²SCAN+rVV10": 0.04, "HSE06-D3(BJ)": 0.1, "rev-vdW-DF2": -0.1, "RPBE": -0.1}, "agreement": "The slab's 3 methods with dispersion disagree on the sign, and span 0.20 eV. RPBE, without dispersion, has the opposite sign to r²SCAN+rVV10.", "zero_point_term_to_add_eV": {"r²SCAN+rVV10": 0.1}}], "notes": ["Where two minima follow each other on the path, the saddle between them wasn't located. They can differ in conformation or in bonding.", "In the potential, 10 of the 13 paths that were found reached the product with no saddle.", "No rate is given, since the barrier or the vibrations that were calculated don't support one."], "states": {"about": "All of these are r²SCAN+rVV10's, unless a key names another method. An atom's number is its place in the cell, and a bonded neighbour is any atom within about 1.3 times the sum of the covalent radii, which at a saddle can be a mere contact. Energies count from the surface before the step, with any arriving gas far away. An imaginary wavenumber is from DFT's curvature along a direction that the optimiser's model gave, so its size is a lower limit. Stiff vibrations are the harmonic ones above 1300 cm⁻¹, of the atoms around the reacting bonds alone. Atoms' moments are Hirshfeld's. A slab's gap and edges are those of the whole thin slab at its k-points, surface states and underside included, so they aren't the material's own. Those points omit Γ, so they can overstate even the slab's gap, and serve only to compare states. Where a molecule has no bound empty level, its LUMO is a state of its box. The dipole is the whole cell's, and is positive where its positive end is on top.", "in_order": [{"state": "the surface before the step", "is": "a minimum", "lengths_Å": {"N119–H125": 1.02}, "stiff_vibrations_per_cm": [3512], "bonded_neighbours_Å": {"N119": "H125 1.02, Ga10 2.06, Ga7 2.06, Ga6 2.06", "H125": "N119 1.02"}, "bader_charges_e": {"N119": -1.41, "H125": 0.37}, "gap_eV": {"r²SCAN+rVV10": 2.74, "HSE06-D3(BJ)": 3.58}, "band_edges_from_the_vacuum_eV": {"r²SCAN+rVV10": {"highest_filled": -5.55, "lowest_empty": -2.81}, "HSE06-D3(BJ)": {"highest_filled": -6.02, "lowest_empty": -2.44}}, "dipole_e_Å": 1.57}, {"state": "the arriving gas", "is": "a molecule of NH₂", "stiff_vibrations_per_cm": [1535, 3362, 3455], "bonded_neighbours_Å": {"N127": "H128 1.03, H129 1.03"}, "bader_charges_e": {"N127": -0.67}, "moments_muB": {"molecule": 1.0, "N127": 0.9}, "homo_lumo_gap_eV": {"r²SCAN+rVV10": 3.94, "HSE06-D3(BJ)": 5.17}}, {"state": "the path's start", "is": "a minimum", "energy_eV": -1.25, "lengths_Å": {"N127–H125": 3.54, "N119–H125": 1.01}, "stiff_vibrations_per_cm": [1544, 3416, 3507, 3527], "bonded_neighbours_Å": {"N119": "H125 1.01, Ga10 1.99, Ga7 2.05, Ga6 2.06", "H125": "N119 1.01", "N127": "H129 1.02, H128 1.02, Ga10 2.00, Ga11 2.24"}, "bader_charges_e": {"N119": -1.45, "H125": 0.36, "N127": -1.25, "sum over the atoms from the gas": -0.53}, "moments_muB": {"cell": 1.0, "N24": 0.71}, "gap_eV": {"r²SCAN+rVV10": 1.28, "HSE06-D3(BJ)": 2.18}, "dipole_e_Å": 1.76, "other_bonds_since_the_reactants": "Ga10–N127 and Ga11–N127 formed, and Ga10–N24 parted"}, {"state": "saddle 1", "is": "a saddle", "energy_eV": -0.9, "lengths_Å": {"N127–H125": 3.07, "N119–H125": 1.01}, "angles_deg": {"N119–H125–N127": 79}, "imaginary_wavenumber_per_cm": 79, "stiff_vibrations_per_cm": [1551, 3499, 3537, 3606], "bonded_neighbours_Å": {"N119": "H125 1.01, Ga10 2.00, Ga6 2.02, Ga7 2.02", "H125": "N119 1.01", "N127": "H129 1.01, H128 1.01, Ga10 1.88"}, "bader_charges_e": {"N119": -1.46, "H125": 0.37, "N127": -1.24}, "moments_muB": {"cell": 1.0, "N24": 0.67}, "gap_eV": {"r²SCAN+rVV10": 1.03, "HSE06-D3(BJ)": 1.9}, "dipole_e_Å": 1.54, "other_bonds_since_the_reactants": "Ga10–N127 formed, and Ga10–N24 parted"}, {"state": "intermediate 1", "is": "a minimum", "energy_eV": -1.25, "lengths_Å": {"N127–H125": 3.54, "N119–H125": 1.01}, "other_bonds_since_the_reactants": "Ga2–N127 and Ga10–N127 formed, and Ga10–N24 parted"}, {"state": "intermediate 2", "is": "a minimum", "energy_eV": -1.25, "lengths_Å": {"N127–H125": 3.54, "N119–H125": 1.01}, "other_bonds_since_the_reactants": "Ga2–N127 and Ga10–N127 formed, and Ga10–N24 parted"}, {"state": "saddle 2", "is": "a saddle", "energy_eV": -0.83, "lengths_Å": {"N127–H125": 2.91, "N119–H125": 1.01}, "angles_deg": {"N119–H125–N127": 80}, "imaginary_wavenumber_per_cm": 261, "stiff_vibrations_per_cm": [1511, 3473, 3531, 3595], "bonded_neighbours_Å": {"N119": "H125 1.01, Ga6 2.00, Ga7 2.00, Ga10 2.17", "H125": "N119 1.01", "N127": "H128 1.01, H129 1.01, Ga10 1.92"}, "bader_charges_e": {"N119": -1.42, "H125": 0.36, "N127": -1.04}, "moments_muB": {"cell": 1.0, "N127": 0.49, "N24": 0.26}, "gap_eV": {"r²SCAN+rVV10": 0.47, "HSE06-D3(BJ)": 1.13}, "dipole_e_Å": 1.74, "other_bonds_since_the_reactants": "Ga10–N127 formed"}, {"state": "intermediate 3", "is": "a minimum", "energy_eV": -1.75, "lengths_Å": {"N127–H125": 2.74, "N119–H125": 1.02}, "stiff_vibrations_per_cm": [1527, 3511, 3540, 3655], "bonded_neighbours_Å": {"N119": "H125 1.02, Ga7 2.02, Ga6 2.02", "H125": "N119 1.02", "N127": "H128 1.01, H129 1.01, Ga10 1.89"}, "bader_charges_e": {"N119": -1.12, "H125": 0.37, "N127": -1.18}, "moments_muB": {"cell": 1.0, "N119": 0.58, "N127": 0.29}, "gap_eV": {"r²SCAN+rVV10": 2.01, "HSE06-D3(BJ)": 3.0}, "dipole_e_Å": 1.69, "other_bonds_since_the_reactants": "Ga10–N127 formed, and Ga10–N119 parted"}, {"state": "the path's end", "is": "no minimum, but the point to which the atoms were dragged", "energy_eV": -0.13, "lengths_Å": {"N127–H125": 1.01, "N119–H125": 2.72}}, {"state": "the surface after the step", "is": "a minimum", "bonded_neighbours_Å": {"N119": "Ga10 2.05, Ga6 2.05, Ga7 2.05"}, "bader_charges_e": {"N119": -1.1}, "moments_muB": {"cell": 1.0, "N119": 0.8}, "gap_eV": {"r²SCAN+rVV10": 2.03, "HSE06-D3(BJ)": 2.95}, "band_edges_from_the_vacuum_eV": {"r²SCAN+rVV10": {"highest_filled": -5.85, "lowest_empty": -3.83}, "HSE06-D3(BJ)": {"highest_filled": -6.3, "lowest_empty": -3.35}}, "dipole_e_Å": 1.39}, {"state": "the leaving gas", "is": "a molecule of NH₃", "lengths_Å": {"N127–H125": 1.01}, "stiff_vibrations_per_cm": [1670, 1671, 3474, 3592, 3593], "bonded_neighbours_Å": {"H125": "N127 1.01", "N127": "H128 1.01, H129 1.01, H125 1.01"}, "bader_charges_e": {"H125": 0.35, "N127": -1.05}, "homo_lumo_gap_eV": {"r²SCAN+rVV10": 6.24, "HSE06-D3(BJ)": 6.77}}]}, "structures": {"about": "Positions in Å of the reacting groups and the atoms that hold them, with the vacuum along +z. The slab is periodic in its plane, so two bonded atoms may be printed a cell apart. The minima and saddles are r²SCAN+rVV10's.", "the path's start": "Ga6 3.55 3.20 16.45; Ga7 1.07 4.69 16.47; Ga10 3.58 5.97 16.81; Ga11 6.51 7.85 16.60; N119 2.65 4.49 17.76; H125 2.60 4.41 18.77; N127 4.94 6.93 17.92; H128 5.27 6.27 18.62; H129 4.52 7.70 18.44", "saddle 1": "Ga6 3.53 3.21 16.45; Ga7 1.02 4.66 16.46; Ga10 3.44 5.97 16.87; Ga11 6.66 7.96 16.42; N119 2.56 4.41 17.75; H125 2.52 4.37 18.76; N127 4.03 7.01 18.32; H128 4.49 6.44 19.02; H129 4.56 7.85 18.20", "saddle 2": "Ga6 3.54 3.24 16.46; Ga7 1.04 4.69 16.46; Ga10 3.53 6.11 16.64; Ga11 6.60 7.97 16.40; N119 2.58 4.47 17.71; H125 2.57 4.46 18.73; N127 3.98 6.97 18.30; H128 4.86 6.84 18.79; H129 3.42 7.69 18.73", "the surface after the step": "Ga6 3.60 3.30 16.45; Ga7 1.06 4.77 16.45; Ga10 3.60 6.23 16.45; Ga11 6.59 7.95 16.45; N119 2.75 4.77 17.61"}, "notes_on_the_results": {"doubts": ["In intermediate 3 the surface's own atoms have moments of 0.7 μB in all, where they had almost none. So an electron has already passed, or a bond has opened, and any value that counts from that state isn't from the unreacted gas.", "At saddle 2 none of the step's own bonds is clearly forming or breaking: each is either well beyond a bond's length or little changed by the unstable mode, in which Ga10 moves most. So it's either a very loose saddle or that of another motion on the way, such as a group's turning. Values that rest on it are this path's, and a better path may lie lower."]}, "run_times": ["relaxations with the learned potential PET-MAD and D3(BJ) (126 atoms): 47 s on 8 vCPUs (AMD EPYC).", "search for the step's paths with the learned potential PET-MAD and D3(BJ) (129 atoms): 1,633 s on 16 vCPUs (Intel Xeon).", "r²SCAN+rVV10 relaxation in our DFT code, with the learned potential PET-MAD choosing the steps, 3 runs (125 to 129 atoms): 64 to 1,899 s each on 16 vCPUs (AMD EPYC, AMD EPYC 9755, Intel Xeon).", "r²SCAN+rVV10 single point in our DFT code, with a search for lower electronic states, 10 runs (125 to 129 atoms): 110 to 522 s each on 16 vCPUs (AMD EPYC, Intel Xeon, Intel Xeon 6975P-C).", "r²SCAN+rVV10 relaxation of a molecule in our DFT code, with the learned potential PET-MAD choosing the steps, 2 runs (3 to 4 atoms): 12 to 26 s each on 8 vCPUs (AMD EPYC).", "r²SCAN+rVV10 single point of a molecule in our DFT code, with a search for lower electronic states, 2 runs (3 to 4 atoms): 15 to 17 s each on 8 vCPUs (AMD EPYC).", "r²SCAN+rVV10 search for saddles and their ends in our DFT code, with the learned potential PET-MAD choosing the steps (129 atoms): 54,786 s on 16 vCPUs (AMD EPYC).", "rev-vdW-DF2 single point of a molecule in our DFT code, with a search for lower electronic states, 2 runs (3 to 4 atoms): 13 to 33 s each on 8 vCPUs (AMD EPYC, AMD EPYC 9755).", "RPBE single point of a molecule in our DFT code, with a search for lower electronic states, 2 runs (3 to 4 atoms): 7 to 20 s each on 8 vCPUs (AMD EPYC, AMD EPYC 9755).", "HSE06-D3(BJ) single point of a molecule in our DFT code, with a search for lower electronic states, 2 runs (3 to 4 atoms): 15 to 22 s each on 8 vCPUs (AMD EPYC, AMD EPYC 9755).", "rev-vdW-DF2 single point in our DFT code, with a search for lower electronic states (126 atoms): 88 s on 16 vCPUs (AMD EPYC).", "RPBE single point in our DFT code, with a search for lower electronic states (126 atoms): 124 s on 16 vCPUs (AMD EPYC).", "HSE06-D3(BJ) single point in our DFT code, with a search for lower electronic states (126 atoms): 30 s on one H200.", "rev-vdW-DF2 single points on 5 structures in our DFT code, with a search for lower electronic states (129 atoms): 671 s on 16 vCPUs (AMD EPYC).", "RPBE single points on 5 structures in our DFT code, with a search for lower electronic states (129 atoms): 738 s on 16 vCPUs (AMD EPYC).", "HSE06-D3(BJ) single points on 5 structures in our DFT code, with a search for lower electronic states (129 atoms): 133 s on one H100.", "r²SCAN+rVV10 force constants by finite differences in our DFT code, 6 runs (125 to 129 atoms): 408 to 5,338 s each on 16 vCPUs (AMD EPYC, Intel Xeon, Intel Xeon 6975P-C, Intel Xeon Platinum 8488C).", "r²SCAN+rVV10 force constants by finite differences in our DFT code, 2 runs (3 to 4 atoms): 53 to 131 s each on 8 vCPUs (AMD EPYC)."]}